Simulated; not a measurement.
{"formula": "HfWO4", "space_group": "Cmmm", "property": "phonon spectrum", "method": {"name": "harmonic phonons by finite displacements in r²SCAN+U", "program": "The DFT code for the forces and phonopy 4.13 for the interpolation, with our own scripts for the force constants and sums", "known_error": "Our tests against measurement had no spectrum whose electrons changed their state."}, "notes": ["Wavevectors q are in the reciprocal axes of the conventional cell.", "The values leave out spin–orbit coupling.", "The remaining notes are on the crystal's structure and ground state.", "The gap in r²SCAN+U may be too narrow, but a U on Mo or W can also open a gap in a crystal that is really a metal.", "The magnetic orders were compared without spin–orbit coupling, which is strong on W, and can change which is lowest.", "r²SCAN+U can choose the wrong magnetic order, or give one to a crystal that really has none."], "caution": "Some of these results are doubtful; see the notes after them.", "structure": {"cell": {"a": 6.707, "b": 6.792, "c": 3.211}, "sites": [["Hf", "2a", 0, 0, 0], ["W", "2c", 0.5, 0, 0.5], ["O", "4h", 0.1996, 0, 0.5], ["O", "4i", 0, 0.3049, 0]], "relaxed_in": "r²SCAN+U (U = 3 eV on W)", "starting_structure": "a calculated one from the Alexandria database"}, "values": {"has_imaginary_modes": null, "highest_frequency_cm-1": null, "mean_frequency_cm-1": null, "zero_point_energy_meV_per_atom": null, "vibrational_entropy_J_per_K_mol_atoms": null, "isochoric_heat_capacity_J_per_K_mol_atoms": null}, "ground_state": {"method": "r²SCAN+U", "program": "dft", "energy_above_hull_meV_per_atom": 67, "magnetic_order": "antiferromagnetic"}, "notes_on_the_results": {"notes": ["The spectrum isn't settled, since shifts of the atoms by about 0.003 Å changed the energy or the moments by more than harmonic forces allow.", "So the following numbers, which the forces give all the same, don't count as values. They may be far off, and show neither that the crystal is stable nor that it would distort. They were found by frozen waves at 10 distinct wavevectors, interpolated by phonopy from a superlattice that is at least 11 Å across. Its magnetic state has less symmetry than its space group, as has any distortion that comes with it, which can split modes, and where it makes two kinds of one named point, the softer is listed. The lowest mode is 1886i cm⁻¹ at q = (1/2, 0, 1/4).", "At Γ the optical modes are at 110, 135, 205, 215, 235, 262, 330, 376, 433, 453, 475, 537, 637, 803 and 1065 cm⁻¹. That is without the field of a longitudinal wave, which raises no mode above the highest. The whole spectrum's top is 1297 cm⁻¹.", "On the zone's boundary, where a wave doubles the cell, the lowest mode at each point is 1224i cm⁻¹ at q = (0, 0, 1/2), 403i cm⁻¹ at q = (1, 0, 1/2), 19i cm⁻¹ at q = (1/2, 1/2, 1/2), 52 cm⁻¹ at q = (1, 0, 0) and 74 cm⁻¹ at q = (1/2, 1/2, 0).", "With every imaginary mode, which is 17.2% of all, taken as a real one of the same size, the sums over the zone give a mean frequency of 424 cm⁻¹, a zero-point energy of 78.8 meV per atom, and at 298 K an entropy of 18.8 and a heat capacity of 17.7 J/(K·mol of atoms).", "The remaining notes are on the crystal's structure and ground state.", "A U works against bonds between atoms of Mo or W, and favours moments in their place: in our tests with r²SCAN, it removed the pairs of MoO₂'s measured structure, and took the real La₂Mo₂O₇ from 9 to 67 meV per atom above the hull. Here such atoms have moments and lie near enough to bond, so those moments, the structure and any gap may be false, and the crystal may seem more stable than it is."]}, "run_times": {"this_property": ["r²SCAN+U single point, 79 runs (spin-polarised): from 11 s (12 atoms, 192 k-points) to 9.0 min (24 atoms, 96 k-points) on 16 vCPUs, summing to 3.1 h.", "PBEsol+U single point, 6 runs (12 atoms, spin-polarised): from 11 s to 15 s (both of those: 4×4×4 k-mesh) on 4 vCPUs (AMD EPYC), summing to 79 s.", "PBEsol+U search for the lowest filling of the orbitals, 3 runs (12 atoms, 3×3×3 k-mesh, spin-polarised, light settings): 7 to 80 s each on 4 vCPUs (AMD EPYC), summing to 2.5 min.", "PBEsol+U relaxation (12 atoms, 4×4×4 k-mesh, spin-polarised, 8 steps): 31 s on 4 vCPUs (AMD EPYC).", "PBEsol+U relaxation, 2 runs (12 atoms, spin-polarised): 14 s (4×4×4 k-mesh, 6 steps) and 22 s (294 k-points, 2 steps) on 16 vCPUs (AMD EPYC).", "PBEsol+U single point with band energies, 3 runs (12 atoms, 294 k-points, spin-polarised): from 16 s (bands at 45 k-points) to 29 s (bands at 246 k-points) on 16 vCPUs (AMD EPYC), summing to 62 s.", "PBEsol+U DFPT permittivity and Born charges with their ground state (12 atoms, 5×5×5 k-mesh, 6×6×6 k-mesh for the field's response in a reduced basis, spin-polarised): 2.6 min on 16 vCPUs (AMD EPYC).", "phonopy, phonon spectrum and thermal properties from given force constants (6 atoms): 2 s on 4 vCPUs (AMD EPYC).", "Together these used 51 vCPU-hours."]}}